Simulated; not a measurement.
{"formula": "Ba2TaN3", "space_group": "C2/c", "property": "effective masses", "method": {"name": "r²SCAN without spin–orbit coupling or phonons, as the bare bands' conductivity masses, averaged over each edge's carriers at 300 K", "program": "The DFT code and BoltzTraP2 26.3.1", "known_error": "We have no test on bands as narrow as its holes', whose masses depend strongly on the functional, and whose real carriers often hop as small polarons, while in our tests the electrons' masses of 12 semiconductors were 8% off HSE06's."}, "notes": ["A carrier's mass is the harmonic mean over directions.", "The distance to the next band is the least at one k-point, among the states within 0.1 eV of the edge.", "Coordinates of k are in the reciprocal axes of the conventional cell.", "The remaining notes are on the crystal's structure and ground state.", "One of its competing phases is an azide, and r²SCAN makes azides too stable beside N₂. So an azide can seem stable though the real one would release energy by giving off N₂.", "The gap in r²SCAN is typically 20 to 30% too narrow, by our tests."], "structure": {"cell": {"a": 6.171, "b": 11.853, "c": 13.303, "beta": 91.19}, "sites": [["Ba", "8f", 0.2435, 0.1141, 0.4238], ["Ba", "8f", 0.2495, 0.1977, 0.859], ["Ta", "8f", 0.2403, 0.4972, 0.3336], ["N", "4e", 0, 0.0072, 0.25], ["N", "4e", 0, 0.5599, 0.25], ["N", "8f", 0.1911, 0.3428, 0.3713], ["N", "8f", 0.2255, 0.0903, 0.0503]], "relaxed_in": "r²SCAN", "starting_structure": "a calculated one from the Materials Project"}, "values": {"electron_mass_mₑ": 0.91, "electron_masses_by_direction_mₑ": {"at 9° from a": 0.7, "at 9° from the normal to the ab plane": 0.99, "along b": 1.2}, "electron_density_of_states_mass_mₑ": 1.3, "effective_density_of_conduction_states_at_300_K_per_cm3": 3.9e+19, "conduction_bottom_at": "near k = (0, 0.77, 0)", "distance_to_the_next_conduction_band_eV": 0.13, "hole_mass_mₑ": 3.3, "hole_masses_by_direction_mₑ": {"at 29° from a": 1.9, "at 29° from the normal to the ab plane": 4.2, "along b": 5.9}, "hole_density_of_states_mass_mₑ": 5.0, "effective_density_of_valence_states_at_300_K_per_cm3": 2.8e+20, "valence_top_at": "near k = (0.08, 1, 0.03)", "distance_to_the_next_valence_band_eV": 0.0}, "ground_state": {"method": "r²SCAN", "program": "dft", "energy_above_hull_meV_per_atom": 0, "magnetic_order": "none"}, "run_times": {"this_property": ["r²SCAN single point with band energies, 6 runs (24 atoms, 24 k-points): from 9 s (bands at 39 k-points) to 77 s (bands at 320 k-points) on 16 vCPUs, summing to 3.1 min.", "r²SCAN single point with band energies (24 atoms, 24 k-points, bands at 2 k-points): 12 s on 4 vCPUs (AMD EPYC).", "BoltzTraP2, band interpolation and Boltzmann transport (24 atoms, 12 bands, 746 irreducible k-points): 20 s on 4 vCPUs (Intel Xeon).", "Together these used 52 vCPU-minutes."]}}